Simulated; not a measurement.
{"formula": "AlTi3N4", "space_group": "Pm-3m", "property": "vacancy", "of": {"defect": "Al vacancy", "charge": 0}, "method": {"name": "r²SCAN supercell, relaxed in a fixed cell", "program": "dft", "known_error": "In 25 pure metals the vacancy's energy was 0.3 eV from the measured one on average and up to 1.1 eV off; no alloy or metallic compound was checked, and of magnetic compounds only two oxides, whose O vacancies were 0.3 and 0.9 eV too high."}, "notes": ["It is in a supercell of 72 atoms that repeats every 9.4 Å."], "structure": {"cell": {"a": 4.201}, "sites": [["Al", "1a", 0, 0, 0], ["Ti", "3c", 0, 0.5, 0.5], ["N", "1b", 0.5, 0.5, 0.5], ["N", "3d", 0.5, 0, 0]], "relaxed_in": "r²SCAN", "starting_structure": "an ordered model of a disordered alloy, made by putting other elements into a structure from the Materials Project or the Crystallography Open Database and relaxing it with the learned potential PET-OMat"}, "values": {"formation_energy_with_its_atom_put_in_its_element_eV": -1.24, "the_same_with_no_atom_moved_eV": 0.88, "element_as": "fcc Al (space group Fm-3m)", "change_of_net_moment_muB": 0.0}, "ground_state": {"method": "r²SCAN", "program": "dft", "energy_above_hull_meV_per_atom": 169, "magnetic_order": "none"}, "notes_on_the_results": {"notes": ["Since its energy is below zero, the perfect crystal would give up some Al to the element.", "Relaxing moves the nearest atoms: 6 N by 0.18 Å outwards on average.", "A learned potential (PET-OMat) gave DFT its first guess, and found no other low minimum by pushing the atoms around this vacancy."]}, "run_times": {"this_property": ["The learned potential PET-OMat, relaxations of a supercell with a vacancy (71 atoms, 1 defect position): 2.0 min on 16 vCPUs (AMD EPYC).", "r²SCAN relaxation in a fixed cell, 2 runs (3×3×3 k-mesh, 5 steps): 17 s (72 atoms) and 21 s (71 atoms) on 16 vCPUs (AMD EPYC).", "r²SCAN single point, 4 runs (71 atoms): from 13 s (3×3×3 k-mesh) to 77 s (6×6×6 k-mesh) on 16 vCPUs (AMD EPYC), summing to 2.3 min.", "r²SCAN single point, 2 runs (8 atoms): 8 s (243 k-points) and 44 s (1,944 k-points) on 4 vCPUs (AMD EPYC).", "Together these used 83 vCPU-minutes.", "Its runs, timed or not, include those on the perfect crystal, but not any shared ones behind its element's energy."]}}